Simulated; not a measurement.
{"formula": "Hf2V3Fe", "space_group": "P6_3/mmc", "property": "altermagnetism and spin splitting", "method": {"name": "r²SCAN", "program": "dft", "known_error": "Its classing of a given order agreed with a second analysis for all 137 antiferromagnets in our tests, so it is as sure as the calculated order and structure."}, "notes": ["The values leave out spin–orbit coupling.", "The remaining notes are on the crystal's structure and ground state.", "r²SCAN puts the magnetic metals Cr, Fe and Co too low in energy beside many of their compounds, so one that has been made can seem unstable, most of all where that element is among its competing phases.", "r²SCAN can give a metal moments that are too large, or that the real one lacks, and can choose the wrong order."], "caution": "The crystal's structure or ground state is in some doubt; see the notes after the results.", "values": {"is_altermagnet": false, "largest_spin_moment_within_a_sphere_μB": 1.76, "best_other_order_less_best_altermagnet_meV_per_magnetic_atom": -13}, "structure": {"cell": {"a": 5.209, "c": 8.038}, "sites": [["Hf", "4f", "1/3", "2/3", 0.0594], ["V", "6h", 0.8322, 0.6644, 0.25], ["Fe", "2a", 0, 0, 0]], "relaxed_in": "r²SCAN", "starting_structure": "a guess, made by putting other elements into another crystal's structure, and relaxing or resizing it with learned potentials"}, "ground_state": {"method": "r²SCAN", "program": "dft", "energy_above_hull_meV_per_atom": 7, "magnetic_order": "antiferromagnetic", "kind_of_order_is_decided_in_this_method": false}, "notes_on_the_results": {"notes": ["In the calculated order, spins are opposed in all of the Fe–V pairs at 2.52 Å and in 2/3 of the V–V pairs at 2.59 Å. The real crystal's pattern can be another.", "It isn't an altermagnet, since a translation takes one spin's atoms to the other's, which makes the two spins' bands the same at every k-point. Of the orders that were searched, the best altermagnet lies 13 meV per V or Fe atom higher. That compares the best order of each sort on the structure and k-points of the search's rougher runs, and so leaves out what each gains by relaxing.", "The remaining notes are on the crystal's structure and ground state.", "The crystal lies 7 meV per atom above another structure of this formula, one built by analogy with a form of Zr₂V₃Fe, in space group R-3m.", "The magnetic order is undecided, since the lowest states are too close to rank with confidence.", "In its magnetic order, a distortion strains the crystal by up to 0.3%, which is averaged out in the structure that is given."]}}